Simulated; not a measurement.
{"formula": "TlSrTaS4", "space_group": "P2_1/m", "property": "refractive index and optical absorption", "method": {"name": "r²SCAN+rVV10 by independent particles, moved to HSE06's gap, without excitons, local fields, phonons or spin–orbit coupling", "program": "dft", "known_error": "In our tests on 54 crystals with direct gaps over 1.2 eV, it missed the refractive index measured below the gap by 3% on average, while Abbe numbers were about a quarter too high, and absorption near the edge was often only half the measured."}, "notes": ["If p, d or f levels of Tl form a band edge, spin–orbit coupling mixes them, which can brighten a weak or forbidden transition, though not one that parity forbids, and can shrink the spread between polarisations.", "The onsets share the error of HSE06's gap. In our tests on 150 semiconductors to which it gave 1 to 4 eV, HSE06 missed the measured gap by 0.3 eV on average, and was up to about 1 eV too narrow in ionic ones.", "The remaining notes are on the crystal's structure and ground state.", "The gap in r²SCAN+rVV10 is typically 20 to 30% too narrow, by our tests."], "structure": {"cell": {"a": 7.011, "b": 6.821, "c": 8.623, "beta": 107.68}, "sites": [["Tl", "2e", 0.229, 0.25, 0.4345], ["Sr", "2e", 0.2655, 0.25, 0.943], ["Ta", "2e", 0.7137, 0.25, 0.8088], ["S", "2e", 0.9051, 0.25, 0.073], ["S", "2e", 0.9081, 0.25, 0.6412], ["S", "4f", 0.4987, 0.0093, 0.2361]], "relaxed_in": "r²SCAN+rVV10", "starting_structure": "a calculated one from the Alexandria database"}, "values": {"refractive_index_at_long_wavelengths": 2.33, "electronic_permittivity": 5.45, "refractive_index_at_589_nm": 2.47, "refractive_index_at_589_nm_by_polarisation": {"along b": 2.46, "at 10° from c": 2.47, "nearly perpendicular to the bc plane": 2.48}, "birefringence_at_long_wavelengths": 0.022, "birefringence_at_589_nm": 0.015, "abbe_number": 13, "onset_of_direct_absorption_at_1_per_μm_eV": 3.72, "onset_above_band_gap_eV": 0.37, "onset_of_direct_absorption_at_10_per_μm_eV": 3.8, "direct_absorption_at_589_nm_per_μm": 0, "efficiency_of_an_ideal_solar_cell_0.5_μm_thick_by_direct_absorption_percent": 0.5}, "ground_state": {"method": "r²SCAN+rVV10", "program": "dft", "energy_above_hull_meV_per_atom": 24, "magnetic_order": "none"}, "notes_on_the_results": {"notes": ["Every transition is moved up by 0.60 eV, which makes the least direct gap 3.35 eV, as in HSE06. That is also its band gap.", "The transition across r²SCAN+rVV10's least direct gap, at Γ, is forbidden or nearly so: its Kane energy 2|p|²/m is under 0.01 eV. The first transition at that point whose mean Kane energy is 1 eV or more lies 0.48 eV higher.", "Direct absorption that is under 1 per μm, but can still matter in a thick piece, begins at the least direct gap of 3.35 eV.", "Some polarisation reaches 1 per μm at 3.69 eV, and at 3.83 eV all of them do, a spread of 0.14 eV. The first polarisation lies along b and the last at 50° from c, 90° apart.", "Up to 10 eV, the mean ε₂, smoothed by 0.1 eV, has peaks of 8.1 at 4.4 eV, 7.3 at 5.2 eV and 8.3 at 6.1 eV."]}, "run_times": {"this_property": ["HSE06 single point with band energies (14 atoms, 24 k-points, bands at 6 k-points): 22 s on 16 vCPUs (Intel Xeon).", "r²SCAN+rVV10 single point with independent-particle optics (14 atoms, 48 k-points, 150 bands, k·p interpolation between the k-points): 99 s on 4 vCPUs (Intel Xeon).", "r²SCAN+rVV10 single point with independent-particle optics (14 atoms, 48 k-points, 1 k-point for the optics, 50 empty bands): 49 s on 4 vCPUs (Intel Xeon).", "Together these used 16 vCPU-minutes."]}}